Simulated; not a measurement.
{"formula": "Ca2Zn2Al", "space_group": "C2/m", "property": "Bader charges", "method": {"name": "r²SCAN, with Bader's analysis of the density", "program": "our DFT code", "known_error": "In our tests on over 100 crystals, our DFT code's and VASP's mean charges of an element differed by 0.01 e in the median, and by about 0.3 e at most, in perchlorates, where our DFT code's match a calculation with all the electrons."}, "notes": ["Sites are numbered by element in the order of the structure's list, and are given only where an element's atoms differ by 0.05 e or more.", "A Bader charge is not an oxidation state: in a salt it's usually smaller, and in an alloy it also counts how the atoms share the space.", "Our own script averages the atoms' charges, and gives any maximum of the density on a bond between two like atoms of a non-metal or metalloid to those atoms.", "Electrons between the atoms, as in an electride, count as an atom's unless the density has a maximum there."], "caution": "The crystal's structure or ground state is in some doubt; see the notes after the results.", "structure": {"cell": {"a": 11.192, "b": 4.392, "c": 10.812, "beta": 118.38}, "sites": [["Ca", "4i", 0.0023, 0, 0.3311], ["Ca", "4i", 0.1926, 0, 0.1101], ["Zn", "4i", 0.3653, 0, 0.4421], ["Zn", "4i", 0.4958, 0, 0.1175], ["Al", "4i", 0.2741, 0, 0.6344]], "relaxed_in": "r²SCAN", "starting_structure": "a calculated one from the Alexandria database"}, "values": {"mean_charges_e": {"Ca": 1.32, "Zn": -1.34, "Al": 0.04}, "charges_of_unlike_sites_e": {"Zn1": -1.25, "Zn2": -1.44}, "mean_basin_volumes_Å3": {"Ca": 15.9, "Zn": 31.5, "Al": 22.1}}, "ground_state": {"method": "r²SCAN", "program": "our DFT code", "energy_above_hull_meV_per_atom": 24, "magnetic_order": "none"}, "notes_on_the_results": {"notes": ["The remaining notes are on the crystal's structure and ground state.", "The crystal lies 24 meV per atom above another structure of this formula, one built by analogy with a form of Ca₂Cu₂Ga, in space group Immm."]}, "run_times": {"this_property": ["Our DFT code, r²SCAN single point with Bader charges (10 atoms, 450 k-points): 17 s on 16 vCPUs (AMD EPYC)."]}}